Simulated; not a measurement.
{"property": "energy of a planar fault", "host": "TiAl", "host_structure": "L1₀", "fault": "superlattice intrinsic stacking fault on (1 1 1), with a shift of 1/6[1 1 -2]", "condition": "+3% of normal strain", "series": ["The superlattice intrinsic stacking fault on (1 1 1), with a shift of 1/6[1 1 -2] in L1₀ TiAl, by normal strain"], "definition": "The energy is the excess over the perfect crystal, for each unit of the fault's area. The strain lies along the normal, with the plane's lattice held, and the crystal free to shear. Every functional's energy is at r²SCAN's constant normal stress, and counts the work done against that, which is most of the strain's effect, so their agreement on it says little.", "method": "r²SCAN, with plane waves and PAW, in a periodic cell of 20 atoms with no vacuum, and one fault in its 24 Å. Its structure was searched for in the unstrained neutral crystal. The learned potential PET-MAD relaxed 4 shaken starts, and 4 in cells doubled in the plane. r²SCAN relaxed the ideal structure, the potential's lowest and a shake of the best, with the atoms and the cell's third vector free. No atom was added or removed. The best was then shaken and relaxed again with the normal strain, so a quite different form that this favours would be missed. The plane waves faded out smoothly about a cutoff of 360 eV, with Gaussian smearing of 0.2 eV, and energies are taken to zero width. It was relaxed on 15×8×2 k-points, and its energy is on 29×17×4. The DFT code's search for lower electronic states ran on each final structure, and included magnetic ones. PBEsol, RPBE and LDA repeated it as single points on r²SCAN's structures, at 330, 330 and 330 eV. The structures were scaled by 0.994 for PBEsol, 1.012 for RPBE and 0.984 for LDA, which brings the pure host to that functional's own volume. There is no spin–orbit coupling, and no vibration or temperature. Neighbours are listed out to 3.43 Å, or to 1.22 times the nearest one's distance if that is more.", "known_errors": "This method missed its check against measurements. On 15 faults in eight ordered metals the median error was 41% (57 mJ/m²), 13 were too high, seven of them twofold or more, and only 52 of 75 pairs were in the right order. Cells half as long again moved 14 faults' energies by 1.2 mJ/m² (0.5%) on average, and at most by 9 (2.5%). A search with about three times the starts changed none of 19 boundaries drawn at random. A metal's expansion is an estimate, corrected by the finer mesh's stress and a guessed stiffness, and can differ by 0.05 Å from its relaxed structure's. The effect of strain or of carriers hasn't been checked against measurements.", "fault_energy_mJ_per_m2": {"r2SCAN": 207, "PBEsol": 175, "RPBE": 178, "LDA": 179}, "agreement": "The methods agree on the sign. They span 32, or 17% of their mean size.", "at_the_fault_r2SCAN": {"energy_for_each_cell_of_the_plane_meV": 180.0, "area_of_that_cell_ang2": 13.9, "on_the_coarser_mesh_mJ_per_m2": 209, "expansion_along_the_normal_ang": 0.0, "nearest_inequivalent_atoms": [{"element": "Al", "height_ang": 1.16, "neighbours_ang": "2 Al at 2.812, 2 Ti at 2.834, 2 Ti at 2.852, 1 Al at 2.855, 1 Al at 2.875, 2 Ti at 2.908, 2 Ti at 2.920", "bader_charge_e": -0.76}, {"element": "Ti", "height_ang": 1.2, "neighbours_ang": "2 Ti at 2.812, 2 Al at 2.834, 2 Al at 2.852, 1 Ti at 2.866, 2 Al at 2.876, 1 Ti at 2.899, 2 Al at 2.908", "bader_charge_e": 0.74}, {"element": "Al", "height_ang": 3.55, "neighbours_ang": "2 Al at 2.812, 2 Ti at 2.838, 2 Ti at 2.847, 1 Al at 2.875, 2 Ti at 2.876, 1 Al at 2.888, 2 Ti at 2.898", "bader_charge_e": -0.71}, {"element": "Ti", "height_ang": 3.57, "neighbours_ang": "2 Ti at 2.812, 2 Al at 2.838, 2 Al at 2.847, 1 Ti at 2.851, 1 Ti at 2.866, 2 Al at 2.889, 2 Al at 2.920", "bader_charge_e": 0.73}]}, "perfect_crystal_r2SCAN": {"space_group": "P4/mmm (123)", "unstrained_cell_to_which_the_indices_refer": {"a_ang": 3.977, "b_ang": 3.977, "c_ang": 4.062, "alpha": 90.0, "beta": 90.0, "gamma": 90.0}, "bulk_modulus_at_fixed_shape_and_sites_GPa": 121, "stress_xx_yy_zz_GPa_tension_positive": [1.8, 0.9, 7.0], "atoms": [{"element": "Ti", "neighbours_ang": "2 Ti at 2.812, 4 Al at 2.843, 2 Ti at 2.879, 4 Al at 2.894", "bader_charge_e": 0.76}, {"element": "Al", "neighbours_ang": "2 Al at 2.812, 4 Ti at 2.843, 2 Al at 2.879, 4 Ti at 2.894", "bader_charge_e": -0.76}]}, "structure_r2SCAN": {"space_group": "P2/m (10)", "cell_ang": [[2.812, 0.0, 0.0], [0.0, 4.941, 0.0], [0.0, 1.932, 23.813]], "atoms_ang": ["Ti 0.002 3.331 1.195", "Al 1.408 0.860 1.194", "Ti 0.002 1.709 3.573", "Al 1.408 4.183 3.578", "Ti 0.002 5.046 5.964", "Al 1.408 2.577 5.950", "Ti 0.002 3.442 8.321", "Al 1.408 0.966 8.347", "Ti 0.002 1.841 10.698", "Al 1.408 4.301 10.731", "Ti 0.002 3.429 13.123", "Al 1.408 5.910 13.090", "Ti 0.002 1.828 15.500", "Al 1.408 4.304 15.474", "Ti 0.002 5.165 17.857", "Al 1.408 2.693 17.871", "Ti 0.002 3.561 20.248", "Al 1.408 6.027 20.243", "Ti 0.002 1.939 22.626", "Al 1.408 4.410 22.627"]}, "notes_on_the_results": {"doubts": ["For 2 of the structures r²SCAN's search found a state with moments on most atoms of an element, of up to 0.7 μB, and up to 1.8 meV an atom lower. The host isn't a magnet, so that was taken as the functional's error, and the state without spin is given."]}, "run_times": ["r²SCAN relaxation of the perfect crystal, in the DFT code (2 atoms): 26 s on 8 vCPUs (AMD EPYC).", "a search of a boundary's structures on the learned potential PET-MAD (20 atoms): 29 s on 16 vCPUs (Intel Xeon).", "r²SCAN relaxation of a fault, with single points of it and of the perfect crystal, in the DFT code (20 atoms): 1,190 s on 16 vCPUs (AMD EPYC).", "r²SCAN relaxation of a fault under its strain or carriers, with single points of it and of the perfect crystal, in the DFT code (20 atoms): 5,210 s on 16 vCPUs (Intel Xeon).", "PBEsol search for the perfect crystal's volume, in the DFT code (2 atoms): 9 s on 8 vCPUs (AMD EPYC).", "PBEsol single points on r²SCAN's structures, in the DFT code (20 atoms): 362 s on 16 vCPUs (Intel Xeon).", "RPBE search for the perfect crystal's volume, in the DFT code (2 atoms): 12 s on 8 vCPUs (AMD EPYC).", "RPBE single points on r²SCAN's structures, in the DFT code (20 atoms): 228 s on 16 vCPUs (AMD EPYC).", "LDA search for the perfect crystal's volume, in the DFT code (2 atoms): 6 s on 8 vCPUs (AMD EPYC).", "LDA single points on r²SCAN's structures, in the DFT code (20 atoms): 553 s on 16 vCPUs (Intel Xeon)."]}